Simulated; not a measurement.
{"property": "XPS core-level shifts at a defect", "host": "bulk 2H-WSe₂", "formula": "WSe2", "space_group": "P6_3/mmc", "defect": "O on a site of Se next to an interstitial H", "symbol": "O_Se–H_i(+1)", "charge": 1, "series": ["Core-level shifts of O in bulk 2H-WSe₂", "Core-level shifts of the host's atoms around a guest on a site of Se next to an interstitial H in bulk 2H-WSe₂"], "method": "Every value is calculated by DFT, and not measured, in the plane-wave PAW program VASP 6.6.1. The cell has 120 sites, on the measured lattice (Schutte et al., Journal of Solid State Chemistry, 1987, doi:10.1016/0022-4596(87)90057-0), with one mean-value k-point, a cutoff of 410 eV and the PAW files H, O, Se_GW and W_sv. The start is the lowest state of this charge in an earlier search of many sites, shapes and spins, in r²SCAN and HSE06. Its relaxation is in the meta-GGA r²SCAN, as a closed shell. That state's bonds, charges and core levels are used to choose at most three atoms, within 5.5 Å of the defect. On that structure, r²SCAN, the screened hybrid HSE06 and the GGA PBEsol give each one's binding energy as the difference of two total energies (ΔSCF), without and with a whole core hole. Its electron leaves the cell, the valence electrons relax, and the atoms and the other core electrons are held. The hole has no spin, and there is no spin–orbit coupling. Such an energy holds a constant of the PAW file, so only its shift is given, from a reference in the same supercell. Our own code aligns each cell with the perfect one by its far atoms' core levels, and takes out the potential of a charged defect's images, as Kumagai and Oba's point charges (Phys. Rev. B 89, 195205) in the crystal's calculated static permittivity. Bader charges are from critic2, with the smooth valence density summed in the whole density's basins, so they can differ from all-electron ones. The warm-ups start from neutral atoms' density, which in a charged cell draws a harmless warning from VASP's mixer (BRMIX).", "definitions": "A positive shift is to a higher binding energy. It's that between two peaks of one sample, with one Fermi level, in the limit of few defects. A defect that moves the Fermi level also moves all the peaks together, which isn't counted. A charged defect's own potential is counted, with no screening by free carriers or by a nearby defect of the other sign. The initial-state part is from the Kohn–Sham core level in the ground state, and the screening part is the rest, which is negative where the electrons screen the hole better than at the reference. The final state is the one that an SCF with a closed shell reached, and there are no satellites, widths or intensities. Few atoms lie beside a dilute defect, so a shift doesn't show that its peak could be seen. A small v is a vacancy.", "lab_check": "This method missed its lab check, whose mark was a mean miss of 25%. On 36 shifts of a host's atom with one or two known bonds changed, r²SCAN's mean miss was 0.63 eV, or 56% of the measured shifts' mean size (59% in HSE06 and 52% in PBEsol). Of the 34 that were measured at 0.3 eV or more, it gave 33 the right sign and 1 almost no shift, but it gave the smaller shift of Si–H in silicon the wrong sign. All are lines of O, C, Si, Ge or As, so no metal's line was checked, and none was measured at a lone defect in a bulk crystal. They are of the same bond at a surface, at an interface or in a film, where its strain, screening and charge differ. Our shift was too large in 13 of the 14 where our defect was charged (mostly O–H), and too small in 15 of the 22 where it was neutral. On 6 shifts between two forms of a guest, mostly in heavily doped or implanted samples, r²SCAN's mean miss was 2.55 eV (89%), with every sign right. Most of that miss is from two shifts in SiO₂ between forms of opposite charge, which it made about 2.5 times too large.", "known_error": "In our tests in r²SCAN, a cell about twice as large moved 35 shifts at 16 charged defects by a mean 0.02 eV (1.5% of their mean size) and at most 0.08, and 12 shifts at 6 neutral ones by a mean 0.04 eV (6%) and at most 0.15, at a deep defect in silicon. A cutoff of 600 eV with harder PAW files for the light elements moved 20 shifts by a mean 0.01 eV (0.7%). Like atoms' core levels in the perfect cells differ by up to 0.04 eV, and mostly by under 0.01, so a shift of under 0.1 eV means little. Searching 61 defects again, with three times the random moves, found a lower state at 7 of their 183 stable charges (4%).", "notes": ["A list of an atom's neighbours stops at twelve or fourteen, and may skip mere contacts, so more atoms can lie within its range of lengths.", "H has no core level."], "lines": [{"line": "O 1s", "atom": "O1", "which": "the defect's own O", "neighbours_in_r²SCAN": "1 H at 0.97 Å and 3 W at 2.19 Å", "Bader_charge_in_r²SCAN_e": -1.29, "against": "the line of O_Se(0) in the same crystal", "shift_eV": {"r²SCAN": 2.93, "HSE06": 2.99, "PBEsol": 2.76}, "agreement_between_methods": "The three methods agree on the sign. They span 0.23 eV, or 8% of their mean size.", "parts_in_r²SCAN_eV": {"initial_state": 2.08, "screening": 0.85}, "alignment_and_images_included_in_r²SCAN_eV": 0.27, "reference_sites_in_r²SCAN": [{"neighbours": "3 W at 2.07 to 2.08 Å", "Bader_charge_e": -1.11}]}, {"line": "W 4f", "atom": "W4", "which": "the W whose bonds the defect changes most, or one of several such, which is on or near a site of its own, 2.2 Å from the nearest part of the defect", "neighbours_in_r²SCAN": "1 O at 2.19 Å and 5 Se at 2.51 to 2.53 Å", "Bader_charge_in_r²SCAN_e": 1.19, "against": "the line of W in the perfect crystal", "shift_eV": {"r²SCAN": 0.68, "HSE06": 0.7, "PBEsol": 0.66}, "agreement_between_methods": "The three methods agree on the sign. They span 0.04 eV, or 6% of their mean size.", "parts_in_r²SCAN_eV": {"initial_state": 0.71, "screening": -0.03}, "alignment_and_images_included_in_r²SCAN_eV": 0.21, "reference_sites_in_r²SCAN": [{"neighbours": "6 Se at 2.52 to 2.53 Å", "Bader_charge_e": 1.1}]}, {"line": "Se 3d", "atom": "Se6", "which": "of the Se at and around the defect, the one with the largest initial-state shift, which is on or near a site of its own, 2.9 Å from the nearest part of the defect", "neighbours_in_r²SCAN": "3 W at 2.52 Å and 1 O at 2.86 Å", "Bader_charge_in_r²SCAN_e": -0.53, "against": "the line of Se in the perfect crystal", "shift_eV": {"r²SCAN": 0.44, "HSE06": 0.45, "PBEsol": 0.43}, "agreement_between_methods": "The three methods agree on the sign. They span 0.02 eV, or 5% of their mean size.", "parts_in_r²SCAN_eV": {"initial_state": 0.43, "screening": 0.01}, "alignment_and_images_included_in_r²SCAN_eV": 0.21, "reference_sites_in_r²SCAN": [{"neighbours": "3 W at 2.52 to 2.53 Å", "Bader_charge_e": -0.55}]}], "structure_in_r²SCAN": {"shape": "One O lies 0.55 Å from a 3-fold site of Se, with 1 H at 0.97 Å and 3 W at 2.19 Å. One H lies between the sites, with 1 O at 0.97 Å, 3 W at 2.83 Å and 8 Se at 3.26 to 3.31 Å. Those two atoms are 0.97 Å apart.", "largest_force_eV_per_Å": 0.02, "triplet_above_the_closed_shell_at_this_structure_and_k_point_eV": 1.29, "nearest_and_most_shifted_atoms": {"columns": "atom, x, y and z (Å from the defect's middle), Bader charge (e), and initial-state shift (eV; O 1s, Se 3d and W 4f) from its own site in the perfect crystal, or for one of the defect's own atoms from its reference", "rows": ["O1 0.000 0.000 -0.487 -1.29 +2.08", "H2 0.000 0.000 0.487 +0.69 –", "W3 -1.610 -0.929 -1.641 +1.20 +0.70", "W4 1.611 -0.933 -1.639 +1.19 +0.71", "W5 -0.001 1.862 -1.640 +1.20 +0.71", "Se6 0.001 0.000 -3.344 -0.53 +0.43", "Se7 -3.228 -0.001 0.066 -0.55 +0.36", "Se8 1.610 2.798 0.068 -0.55 +0.37", "Se9 3.229 -0.004 0.068 -0.55 +0.37", "Se10 -1.616 -2.797 0.065 -0.55 +0.36", "Se11 -1.613 2.800 0.068 -0.55 +0.36", "Se12 1.618 -2.799 0.067 -0.55 +0.36", "Se13 1.632 -0.941 3.210 -0.57 +0.21", "Se14 -1.637 -0.941 3.211 -0.57 +0.21", "Se15 -0.002 1.889 3.211 -0.57 +0.21", "W16 3.260 1.883 -1.601 +1.09 +0.35", "Se17 3.279 -0.015 -3.275 -0.52 +0.41", "Se18 1.628 2.848 -3.274 -0.52 +0.42", "Se19 -1.628 2.851 -3.276 -0.52 +0.42", "Se20 1.655 -2.834 -3.277 -0.52 +0.42"]}, "references": {"O_Se(0)": "One O lies 0.66 Å from a 3-fold site of Se, with 3 W at 2.07 to 2.08 Å."}, "primitive_cell_Å": ["3.2820 0.0000 0.0000", "-1.6410 2.8423 0.0000", "0.0000 0.0000 12.9600"], "supercell_matrix": [[0, -4, 0], [1, 0, 1], [-5, -3, 0]], "nearest_image_Å": 13.1}, "run_times": ["r²SCAN relaxation in VASP, with core levels and a triplet's single point, 2 runs (120 to 121 atoms): 1,299 to 1,758 s each on 16 vCPUs (AMD EPYC).", "r²SCAN relaxation of the perfect cell in VASP, with core levels (120 atoms): 370 s on 16 vCPUs (AMD EPYC).", "r²SCAN single point in VASP, and its Bader charges in critic2, 3 runs (120 to 121 atoms): 210 to 467 s each on 16 vCPUs (AMD EPYC, Intel Xeon).", "r²SCAN single points without a core hole and with each, in VASP, from a semilocal warm-up, 4 runs (120 to 121 atoms): 306 to 744 s each on 16 vCPUs (AMD EPYC, Intel Xeon).", "HSE06 single point without a core hole, in VASP, from a semilocal warm-up, 3 runs (120 to 121 atoms): 1,055 to 1,777 s each on 16 vCPUs (AMD EPYC, Intel Xeon).", "HSE06 single point with a core hole, in VASP, from a semilocal warm-up, 6 runs (120 to 121 atoms): 1,050 to 1,933 s each on 16 vCPUs (AMD EPYC, Intel Xeon).", "PBEsol single points without a core hole and with each, in VASP, from a semilocal warm-up, 4 runs (120 to 121 atoms): 198 to 601 s each on 16 vCPUs (AMD EPYC, Intel Xeon).", "PBEsol single point without a core hole, in VASP, from a semilocal warm-up (120 atoms): 175 s on 16 vCPUs (AMD EPYC)."]}